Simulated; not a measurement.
{"formula": "C14H8N2O4", "space_group": "Pc", "property": "orbital make-up of the electronic states", "method": {"name": "r²SCAN+rVV10, with Löwdin's projections of the states", "program": "our DFT code", "known_error": "In our tests on 61 crystals, our DFT code and VASP agreed within 0.05 eV on a centre and 1 point on a share nine times in ten, but another choice of orbitals often changes a share by 10 to 60% of itself, and typically moves a centre by 0.1 eV, or by 0.3 for an early metal's d and 0.7 for a metal's p."}, "notes": ["Our DFT code projects the states on free atoms' orbitals, made orthogonal by Löwdin's method, and our own script averages over energy, so counts and shares are approximate.", "A shell's centre is the mean energy of the middle 80% of its filled states, over all its element's atoms, and its marks are the means around their 10% and 90% points. Its count includes its share of the bonds, so a formally empty shell has one too.", "Energies are from the valence-band top, and states are counted down to −12 eV. A shell may have gaps between its marks, so its centre is a mean and needn't be a level. Weight in a distant band can pull a mark far out, and the centre too.", "The shares of the highest filled and the lowest empty state are means over any states that are degenerate with them. Those within 0.3 eV can differ, since a flatter band nearby can outweigh that state.", "The rest of the states lies in shells that aren't named, such as most elements' outer s, or in no orbital, as between the atoms.", "The remaining notes are on the crystal's structure and ground state.", "In a crystal of molecules, the gap in r²SCAN+rVV10 was typically 35 to 45% narrower than by G₀W₀ in our tests."], "caution": "Some of these results are doubtful; see the notes after them.", "values": {"filled_shells": {"C 2p": {"electrons_per_atom": 2.6, "centre_eV": -4.78, "lower_mark_eV": -9.7, "upper_mark_eV": -0.7}, "H 1s": {"electrons_per_atom": 0.7, "centre_eV": -5.55, "lower_mark_eV": -9.7, "upper_mark_eV": -2.8}, "O 2p": {"electrons_per_atom": 4.6, "centre_eV": -3.06, "lower_mark_eV": -6.8, "upper_mark_eV": -0.3}, "N 2p": {"electrons_per_atom": 3.6, "centre_eV": -4.71, "lower_mark_eV": -10.8, "upper_mark_eV": -0.4}}, "shares_within_0.3_eV_of_the_valence_band_top_percent": {"O 2p": 52, "C 2p": 30, "N 2p": 15, "the rest": 2}, "shares_within_0.3_eV_of_the_conduction_band_bottom_percent": {"C 2p": 71, "O 2p": 27, "the rest": 2}, "shares_of_the_highest_filled_state_percent": {"C 2p": 42, "O 2p": 40, "N 2p": 16, "the rest": 2}, "shares_of_the_lowest_empty_state_percent": {"C 2p": 70, "O 2p": 27, "the rest": 3}}, "structure": {"cell": {"a": 12.748, "b": 6.171, "c": 7.097, "beta": 96.13}, "sites": [["C", "2a", 0, 0.0135, 0], ["C", "2a", 0.0314, 0.3607, 0.4292], ["C", "2a", 0.1079, 0.0367, 0.0406], ["C", "2a", 0.1381, 0.3218, 0.4752], ["C", "2a", 0.3801, 0.1592, 0.1885], ["C", "2a", 0.4893, 0.2265, 0.2639], ["C", "2a", 0.5027, 0.4363, 0.3374], ["C", "2a", 0.5757, 0.0883, 0.2549], ["C", "2a", 0.6021, 0.487, 0.9063], ["C", "2a", 0.6741, 0.1685, 0.321], ["C", "2a", 0.6868, 0.3755, 0.397], ["C", "2a", 0.7795, 0.0684, 0.3233], ["C", "2a", 0.7997, 0.41, 0.4598], ["C", "2a", 0.961, 0.1899, 0.4442], ["H", "2a", 0.0037, 0.5188, 0.3809], ["H", "2a", 0.1432, 0.1901, 0.0866], ["H", "2a", 0.1961, 0.4493, 0.4675], ["H", "2a", 0.2906, 0.0822, 0.5959], ["H", "2a", 0.4334, 0.462, 0.8379], ["H", "2a", 0.565, 0.0728, 0.6951], ["H", "2a", 0.6134, 0.3253, 0.9637], ["H", "2a", 0.9477, 0.149, 0.0141], ["O", "2a", 0.3086, 0.2921, 0.1673], ["O", "2a", 0.3705, 0.0478, 0.648], ["O", "2a", 0.8017, 0.1077, 0.7644], ["O", "2a", 0.8411, 0.4393, 0.0472], ["N", "2a", 0.1758, 0.127, 0.5305], ["N", "2a", 0.8521, 0.2228, 0.4054]], "relaxed_in": "r²SCAN+rVV10", "starting_structure": "a measured one from the Crystallography Open Database"}, "ground_state": {"method": "r²SCAN+rVV10", "program": "our DFT code", "energy_above_hull_meV_per_atom": 229, "magnetic_order": "none"}, "notes_on_the_results": {"notes": ["What a shell has below the lowest energy that is counted, as in the 2s bands of N, O and F, is left out, so its count can be short. That limit may run through a band here, so the marks and centres of N 2p may depend on it.", "The remaining notes are on the crystal's structure and ground state.", "Its volume ends 9% smaller than in the measured structure from which it began. The calculation leaves out thermal and zero-point expansion."]}, "run_times": {"this_property": ["Our DFT code, r²SCAN+rVV10 single point with density of states (56 atoms, 48 k-points, 360-point k-mesh for the density of states): 3.5 min on 16 vCPUs (Intel Xeon)."]}}